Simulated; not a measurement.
{"formula": "K3NaPa2Se6", "space_group": "C2/m", "property": "refractive index and optical absorption", "method": {"name": "r²SCAN+rVV10 by independent particles, moved to HSE06's gap, without excitons, local fields, phonons or spin–orbit coupling", "program": "dft", "known_error": "We have no test on magnets, and in our tests on 54 other crystals with direct gaps over 1.2 eV, it missed the refractive index measured below the gap by 3% on average."}, "notes": ["Spin–orbit coupling, which is left out, splits a partly filled f shell, and may change the gap and this spectrum markedly.", "The onsets share the error of HSE06's gap. We have no test on such magnets, and in our tests on four magnetic dioxides of actinides HSE06 missed the measured gap by 0.3 eV on average.", "The remaining notes are on the crystal's structure and ground state.", "Few compounds of Pa have been made, so a missing competing phase is likelier than usual.", "A partly filled 5f shell has several states in r²SCAN, and a calculation can end in one that is up to 0.1 eV per atom above the lowest, with another gap and another ranking of the magnetic orders.", "r²SCAN puts the filled 5f levels of protactinium too high and the empty ones too low, so the real gap may be much wider than r²SCAN's.", "With spin–orbit coupling a gap in r²SCAN+rVV10 is usually too narrow, so it needn't be nearer the real one than the gap without.", "r²SCAN+rVV10 can choose the wrong magnetic order, or give one to a crystal that really has none."], "caution": "Some of these results are doubtful; see the notes after them.", "structure": {"cell": {"a": 19.464, "b": 4.292, "c": 9.013, "beta": 107.08}, "sites": [["K", "2a", 0, 0, 0], ["K", "4i", 0.343, 0, 0.6698], ["Na", "2c", 0, 0, 0.5], ["Pa", "4i", 0.3383, 0, 0.1777], ["Se", "4i", 0.1687, 0, 0.616], ["Se", "4i", 0.1776, 0, 0.0557], ["Se", "4i", 0.4836, 0, 0.2549]], "relaxed_in": "r²SCAN+rVV10", "starting_structure": "a calculated one from the Alexandria database"}, "values": {"refractive_index_at_long_wavelengths": 2.16, "electronic_permittivity": 4.66, "refractive_index_at_589_nm": 2.32, "refractive_index_at_589_nm_by_polarisation": {"at 16° from c": 2.17, "at 19° from b": 2.36, "at 38° from a": 2.43}, "birefringence_at_long_wavelengths": 0.142, "birefringence_at_589_nm": 0.255, "abbe_number": null, "onset_of_direct_absorption_at_1_per_μm_eV": 2.16, "onset_above_band_gap_eV": 0.06, "onset_of_direct_absorption_at_10_per_μm_eV": 4.18, "direct_absorption_at_589_nm_per_μm": 0, "efficiency_of_an_ideal_solar_cell_0.5_μm_thick_by_direct_absorption_percent": 15.0}, "ground_state": {"method": "r²SCAN+rVV10", "program": "dft", "energy_above_hull_meV_per_atom": 34, "magnetic_order": "antiferromagnetic"}, "notes_on_the_results": {"notes": ["Every transition is moved up by 1.38 eV, which makes the least direct gap 2.12 eV, as in HSE06. That is also its band gap, to within 0.02 eV.", "The transition across r²SCAN+rVV10's least direct gap is forbidden or nearly so: its Kane energy 2|p|²/m is under 0.01 eV. No transition at that point up to 3.0 eV higher has a mean Kane energy of 1 eV.", "Some polarisation reaches 1 per μm at 2.13 eV, and at 2.39 eV all of them do, a spread of 0.26 eV. The first polarisation lies at 39° from a and the last at 26° from c, 72° apart.", "Up to 9 eV, the mean ε₂, smoothed by 0.1 eV, has peaks of 0.51 at 2.4 eV, 5.8 at 5.7 eV, 5.8 at 7.6 eV and 6.0 at 8.7 eV.", "The mean index doesn't rise from 656 nm to 486, where it is 2.26 and 2.25, so it has no Abbe number.", "Sunlight (AM1.5G) offers 12.4 mA/cm² above the band gap of 2.10 eV, of which a film 500 nm thick on a mirror, with no reflection at its front, absorbs 9.1. With only the radiative loss of a perfect absorber with that gap, a film's efficiency would be 15.0%. That is as uncertain as the absorption near the edge.", "The shift exceeds the gap that it corrects, so the strength of the absorption near the edge is uncertain. Where that absorption is strong, the index is uncertain too, even at long wavelengths. In a magnet one shift for all transitions is crude, and those within an ion's own shell, which colour many such crystals, are missing. With Pa, spin–orbit coupling could lower the edge by anything from almost nothing to about 1.2 eV, and no value from this spectrum is corrected for that. If p, d or f levels of Pa form a band edge, spin–orbit coupling mixes them, which can brighten a weak or forbidden transition, though not one that parity forbids, and can shrink the spread between polarisations. r²SCAN+rVV10 misplaces the f levels of Pa, so the transitions from or to them are unreliable.", "The remaining notes are on the crystal's structure and ground state.", "The ground state's moments on protactinium are the spins alone, without the orbital moments that spin–orbit coupling brings. The real moments on protactinium, and their order, may be quite different, or they may vanish.", "The ground state's band edges weren't searched for again with spin–orbit coupling, so its gap with that may be too wide."]}, "run_times": {"this_property": ["HSE06 single point with band energies, 2 runs (24 atoms, 12 k-points, bands at 6 k-points, spin-polarised): 17 to 18 min each on 32 vCPUs.", "PBEsol+U single point, 2 runs (24 atoms, 6 k-points, spin-polarised): 34 s to 12 min each on 4 vCPUs (Intel Xeon).", "PBEsol+U search for the lowest filling of the orbitals (24 atoms, 6 k-points, spin-polarised, light settings): 12 min on 4 vCPUs (Intel Xeon).", "r²SCAN+rVV10 single point with independent-particle optics, 2 runs (24 atoms, 60 k-points, spin-polarised): 6.8 min (1 k-point for the optics, 86 empty bands) and 2.2 h (174 empty bands, k·p interpolation between the k-points) on 16 vCPUs (Intel Xeon).", "Together these used 57 vCPU-hours."]}}